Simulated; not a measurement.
{"formula": "SrAuBi", "space_group": "P6_3mc", "property": "band gap", "method": {"name": "HSE06, without phonons or spin–orbit coupling, but for the values that name the coupling", "program": "dft", "known_error": "In our tests HSE06 closed several narrow gaps, of up to 0.3 eV, and an optical one of 0.75 eV. A zero can also be false where the real crystal has a lower symmetry."}, "values": {"band_gap_eV": 0.0, "band_gap_with_spin_orbit_eV": 0.0}, "structure": {"cell": {"a": 4.829, "c": 8.66}, "sites": [["Sr", "2a", 0, 0, 0], ["Au", "2b", "1/3", "2/3", 0.2284], ["Bi", "2b", "1/3", "2/3", 0.7601]], "relaxed_in": "r²SCAN+rVV10", "starting_structure": "a calculated one from the Alexandria database"}, "ground_state": {"method": "r²SCAN+rVV10", "program": "dft", "energy_above_hull_meV_per_atom": 0, "band_gap_eV": 0.0, "band_gap_with_spin_orbit_eV": 0.0, "magnetic_order": "none"}, "notes_on_the_results": {"notes": ["The valence and conduction bands overlap, by at least 0.35 eV.", "When HSE06 is made self-consistent with spin–orbit coupling, any gap is still under 0.05 eV."]}, "run_times": {"this_property": ["HSE06 single point with band energies (6 atoms, 144 k-points, bands at 3 k-points): 26 s on 16 vCPUs (AMD EPYC).", "HSE06+SOC single point with band energies (6 atoms, 144 k-points, bands at 2 k-points): 12 min on 32 vCPUs (Intel Xeon).", "Together these used 6.6 vCPU-hours."]}}